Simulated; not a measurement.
{"formula": "Ca6Ag16N", "space_group": "Im-3m", "property": "surface energy and work function", "of": {"face": "(2 1 1)", "terminations": ["2 Ag, with Ca2Ag2 at 0.61 Å beneath it as cut", "Ag, with 2 Ca at 0.20 Å beneath it as cut"]}, "method": {"name": "r²SCAN on a slab", "program": "dft", "known_error": "In our r²SCAN tests, work functions were 0.2 eV too low on average and up to 0.7 (37 faces of 16 crystals), and five elements' mean surface energies within 21% of measurement; compounds' are untested."}, "notes": ["The surface stress is rough: in our test on one face of a metal, it went from 0.8 to 1.9 N/m with the mesh and the thickness.", "The cut parts a slightly buckled plane of atoms, and a face that ends in the whole plane can have very different values.", "The cut breaks 29.0 Ca–Ag (3.20 to 3.51 Å), 17.1 Ag–Ag (2.79 to 3.00 Å) and 0.9 Ca–N (2.50 Å) bonds per nm², for the two new faces together.", "The slab's two sides differ, so its energy and stress are their means, and any pair of numbers is in the order of the terminations.", "The slab is bare and stoichiometric. A learned potential (PET-OMat) chose its cut and starting positions, from which r²SCAN relaxed it, with its middle held. A reconstruction may have been missed, and no other thickness was tried."], "structure": {"cell": {"a": 9.782}, "sites": [["Ca", "12e", 0.2553, 0, 0], ["Ag", "8c", 0.25, 0.25, 0.25], ["Ag", "24h", 0, 0.3467, 0.3467], ["N", "2a", 0, 0, 0]], "relaxed_in": "r²SCAN", "starting_structure": "a measured one from the Crystallography Open Database", "slab": {"atoms": 69, "thickness_A": 12.0, "surface_cell": {"a": 8.47, "b": 13.83, "gamma": 90.0}}}, "values": {"mean_surface_energy_J_per_m2": 0.9, "work_function_eV": [3.38, 3.22], "mean_tensile_surface_stress_averaged_over_directions_N_per_m": 0.6, "outer_atoms_move_out_from_slab_middle_A": [{"Ag": -0.11}, {"Ag": -0.28}]}, "ground_state": {"method": "r²SCAN", "program": "dft", "energy_above_hull_meV_per_atom": 0, "magnetic_order": "none"}, "notes_on_the_results": {"notes": ["Another cut of this face gives 0.9 J/m², as the mean of its two sides.", "Another cut of this face gives 0.91 J/m²."]}, "run_times": {"this_property": ["The learned potential PET-OMat, first guess at the structure, which DFT may not use (23 atoms): 10 s on 4 vCPUs (AMD EPYC).", "The learned potential PET-OMat, screening and relaxations of candidate slabs, 4 runs: from 37 s (at most 112 atoms, 1 face) to 2.3 min (at most 112 atoms, 6 faces) on 16 vCPUs, summing to 4.6 min.", "r²SCAN relaxation in a fixed cell, 9 runs (cell with vacuum, 4 steps): from 54 s (46 atoms, 25 k-points) to 4.1 min (69 atoms, 15 k-points) on 16 vCPUs (AMD EPYC), summing to 18 min.", "r²SCAN single point, 12 runs: from 60 s (23 atoms, 504 k-points) to 4.2 min (69 atoms, 28 k-points, cell with vacuum) on 16 vCPUs (AMD EPYC), summing to 29 min.", "Together these used 14 vCPU-hours.", "These runs were for 9 cuts of its faces together."]}}